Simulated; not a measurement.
{"formula": "BaHI3O9", "space_group": "P2_1/c", "property": "point defect", "of": {"defect": "Sr on Ba's site"}, "method": {"name": "r²SCAN supercell at one k-point, searched from several starting structures in PBEsol, corrected for its size, and set against HSE06's band edges", "program": "VASP 6.6.1, with our DFT code for the band edges and the permittivity, and pydefect 0.10.1 for the correction"}, "notes": ["Charges from +4 to −2 were calculated, in a supercell of 112 atoms whose images lie 11.2 Å apart. There, at one mean-value k-point, away from Γ, VASP relaxed 25 defect structures with PBEsol, and then, with r²SCAN, the best at each charge that the defect held. A relaxation stops, often at its first step in the second functional, once it is predicted to gain under 4 meV more in the first or 8 meV in the second, and that gain is counted. One that runs out of steps may have up to 50 meV left. The size correction (after Kumagai and Oba) uses a static permittivity of 9.0 to 11.4 by axis.", "The band edges are HSE06's, by our DFT code, 4.7 eV apart. Aligned by the mean electrostatic potential, HSE06's valence-band top lies 0.58 eV below r²SCAN's, and its conduction-band bottom 0.32 eV above r²SCAN's, whose gap is 3.84 eV with the supercell's settings. These values leave out spin–orbit coupling, which narrows the ground state's gap by 0.11 eV. Unless it is said below, a deep level stays put while those edges move, so its depth changes by that edge's shift.", "An electron that might trap itself beside it wasn't sought. This Sr has its usual valence at a charge of 0, so at −2 the last electrons may be trapped on the host's atoms beside it. Only the nearest neighbours are listed, so longer bonds may be left out.", "The remaining notes are on the crystal's structure and ground state.", "The gap in r²SCAN is typically 20 to 30% too narrow, by our tests.", "With spin–orbit coupling a gap in r²SCAN is usually too narrow, so it needn't be nearer the real one than the gap without."], "caution": "Some of these results are doubtful; see the notes after them.", "structure": {"cell": {"a": 7.793, "b": 8.038, "c": 13.849, "beta": 92.76}, "sites": [["Ba", "4e", 0.1513, 0.2041, 0.001], ["H", "4e", 0.2817, 0.6635, 0.6759], ["I", "4e", 0.0299, 0.5095, 0.2318], ["I", "4e", 0.3219, 0.6696, 0.9667], ["I", "4e", 0.4335, 0.2054, 0.2715], ["O", "4e", 0.0071, 0.1889, 0.6701], ["O", "4e", 0.0527, 0.5469, 0.6526], ["O", "4e", 0.1623, 0.1031, 0.3287], ["O", "4e", 0.1804, 0.5526, 0.0415], ["O", "4e", 0.2329, 0.6277, 0.4874], ["O", "4e", 0.3375, 0.7019, 0.7367], ["O", "4e", 0.3378, 0.1005, 0.8045], ["O", "4e", 0.4031, 0.2152, 0.1421], ["O", "4e", 0.485, 0.1758, 0.4524]], "relaxed_in": "r²SCAN", "starting_structure": "a measured one from the Crystallography Open Database"}, "values": {"stable_charges": null, "transition_levels": null, "formation_energy_with_fermi_level_at_valence_band_top_eV": null, "formation_energy_with_fermi_level_in_mid_gap_eV": null}, "ground_state": {"method": "r²SCAN", "program": "our DFT code", "energy_above_hull_meV_per_atom": 0, "magnetic_order": "none"}, "notes_on_the_results": {"notes": ["The defect's levels aren't settled, since at a charge of +4 and +3 a run didn't finish or didn't settle.", "The study goes on without counting those runs of the defect, so none of the numbers below is settled. That leaves no calculated state at a charge of +4 and +3, though one there may be stable. It may lie far lower, so any formation energy below may be far too high, and any charge beyond those that were calculated is a guess. As the Fermi level rises through the gap, the defect's charge goes from +1 to 0, then −2. (+1/0) lies 0.72 eV above the valence-band top and 4.02 eV below the conduction-band bottom: its hole traps itself on a pair of O that were 2.70 Å apart. That comes from the closed shell's own orbital, counted from the band edge, which avoids the self-interaction that spreads such a carrier. This level moves with that edge, so HSE06's shift is no part of its depth. This study doesn't try the perfect crystal, which may trap a hole as deeply by itself. (0/−2) lies 3.58 eV above the valence-band top and 1.16 eV below the conduction-band bottom. It takes more than one electron at once (negative U), and there the charge −1 lies 0.41 eV higher.", "At a charge of 0, it has 11 O at 2.56 to 3.33 Å, where Ba had 11 O at 2.70 to 3.27 Å. At a charge of −2, it has 9 O at 2.55 to 3.08 Å, where Ba had 11 O at 2.70 to 3.27 Å (of which 2 O are now 3.51 to 3.54 Å away), and one O atom has moved 1.2 Å off its site. At a charge of +1 the defect has the trapped hole. It is shared by two O, which close from 2.70 to 2.35 Å and hold 54% and 35% of its orbital.", "Formation energy, not settled: 0.34 eV with the Fermi level in mid-gap (−0.39 eV at the valence-band top and −1.98 eV at the conduction-band bottom), with chemical potentials, counted from the elements at 0 K, of −8.78 eV for Sr and −8.67 eV for Ba, in equilibrium with solid H₂O from the Materials Project, solid Ba(IO₃)₂ from the Materials Project and solid SrHI₃O₉ from OQMD. By these energies the crystal can't form from H₂, I₂ and O₂ at 1000 K and 1 bar (−0.71 eV for H, −1.06 eV for I and −1.10 eV for O), so the growth that needs the least of those gases is taken, whether or not it is the best. Where the energy is below zero, the defect would form until it had moved the Fermi level.", "At a charge of −2 the defect can capture a hole from the valence-band top, which frees 3.17 eV. Its luminescence isn't settled, since its levels aren't, so these numbers are only for information. The atoms then move, by 15.9 amu^½ Å in mass-weighted distance, and give 1.40 eV to phonons, so the emission peaks at 1.77 eV. Of that relaxation, 0.12 eV is the correction for the cell's size, mostly for the ions' polarisation beyond it. The motion and its forces are only those within the cell. By the forces that set off that motion, the phonons' mean energy is 38 meV, and so the Huang–Rhys factor is 37. That makes the band 0.54 eV wide at half its height in the cold, and 0.69 eV at 300 K. The two states' parabolas cross 0.56 eV up, which is the classical barrier to capture without light. Any error in HSE06's gap passes into these energies. This capture is at the level (−1/−2), 3.17 eV above the valence-band top and 1.57 eV below the conduction-band bottom. That isn't among the levels above, since the state at a charge of −1 misses being stable by 0.41 eV where it comes nearest. In that state, with one unpaired electron and 69% of the atoms' spin on one I and one O, it has 10 O at 2.55 to 3.27 Å, where Ba had 11 O at 2.70 to 3.27 Å (of which 1 O is now 3.29 Å away).", "At a charge of +4, +3 and −2 at least one starting structure didn't settle, or rearranged the whole cell, and is left out.", "The remaining notes are on the crystal's structure and ground state.", "The ground state's band edges weren't searched for again with spin–orbit coupling, so its gap with that may be too wide."], "on_the_method": {"known_error": "This sort of defect wasn't checked systematically, but donors' levels deeper than 0.1 eV were 0.4 eV from measured ones on average, and anion vacancies' 0.6 eV; formation energies were 0.5 eV off for Schottky and Frenkel pairs, nearly all in halides, and a like calculation of neutral oxygen vacancies was 0.8 eV off."}}, "run_times": {"this_property": ["Our DFT code, r²SCAN single point (56 atoms, 12 k-points): 9 s on 16 vCPUs (AMD EPYC).", "Our DFT code, HSE06 single point with band energies (56 atoms, 8 k-points, bands at 2 k-points): 4.8 min on 32 vCPUs (AMD EPYC).", "Our DFT code, r²SCAN single point with band energies (56 atoms, 24 k-points, bands at 4 k-points): 20 s on 16 vCPUs (AMD EPYC).", "Our DFT code, r²SCAN DFPT Γ-point phonons, permittivity and Born charges with their ground state (56 atoms, 12 k-points, further k-points of its own for the field's response): 9.4 min on 16 vCPUs (Intel Xeon).", "pydefect, finite-size charge corrections, 33 runs: 2 to 4 s each on 4 vCPUs, summing to 76 s.", "Its runs, timed or not, include those on the perfect crystal, and any on an element, but not those behind its hull of competing phases."]}}